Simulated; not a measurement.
{"formula": "Ba3Cr2O8", "space_group": "C2", "property": "surface energy and band edges", "of": {"face": "(2 0 -1)", "terminations": ["Ba, with O at 0.18 Å beneath it as cut", "Ba, with Ba at 1.00 Å and O at 1.18 Å beneath it as cut"]}, "method": {"name": "r²SCAN+U (U = 1 eV on Cr) on a slab, with HSE06 for the band edges that are marked so", "program": "dft"}, "notes": ["The slab's two sides differ, so its energy and stress are their means, and any pair of numbers is in the order of the terminations.", "The slab is bare and stoichiometric. A learned potential (PET-OMat) chose its cut and starting positions, from which r²SCAN+U relaxed it, with its middle held.", "The remaining notes are on the crystal's structure and ground state.", "r²SCAN+U can choose the wrong magnetic order, or give one to a crystal that really has none.", "With a U, an order of the d orbitals can distort a crystal far more than it really does."], "caution": "Some of these results are doubtful; see the notes after them.", "values": {"mean_surface_energy_J_per_m2": null, "ionisation_energy_eV": null, "electron_affinity_eV": null}, "structure": {"cell": {"a": 9.951, "b": 5.753, "c": 7.852, "beta": 114.84}, "sites": [["Ba", "2a", 0, 0, 0], ["Ba", "4c", 0.2057, 0.9774, 0.6177], ["Cr", "4c", 0.0932, 0.4773, 0.7795], ["O", "4c", 0.0115, 0.7212, 0.2986], ["O", "4c", 0.0169, 0.2391, 0.3078], ["O", "4c", 0.1706, 0.4458, 0.0142], ["O", "4c", 0.2263, 0.4838, 0.6964]], "relaxed_in": "r²SCAN+U (U = 1 eV on Cr)", "starting_structure": "a measured one from the Crystallography Open Database", "slab": {"atoms": 65, "thickness_A": 24.2, "surface_cell": {"a": 5.75, "b": 7.87, "gamma": 111.5}}}, "ground_state": {"method": "r²SCAN+U", "program": "dft", "energy_above_hull_meV_per_atom": 0, "magnetic_order": "ferromagnetic"}, "notes_on_the_results": {"notes": ["The slab, or the cell that it's set against, may not have kept the crystal's state of spins and orbitals, since the slab has under a quarter of that cell's gap. So its figures are unreliable, and none is given as a value.", "The cut breaks 26.1 Ba–O (2.72 to 3.34 Å) bonds per nm², besides 2.4 Ba–O (3.59 Å) contacts, for the two new faces together.", "In the slab's middle, the orbitals that have a U started from the crystal's own filling. Near its faces they went on from a thinner slab's, which had started from that too. The free atoms were slightly shaken. Some or all of the outer Cr ions ended in another filling than the crystal's. The outer ions' other fillings weren't searched, and one may lie lower.", "The remaining notes are on the crystal's structure and ground state.", "The crystal's relaxation began in space group R-3m with 13 atoms in the primitive cell, and didn't keep that symmetry.", "In our tests on oxides of tetravalent or pentavalent Cr, so narrow a gap in r²SCAN with a U was typically a quarter of HSE06's. So it may be several times too narrow, though the only one that we could set against measurement was too wide."], "on_the_method": {"known_error": "None applies, since it gives no value."}}, "run_times": {"this_property": ["The learned potential PET-OMat, first guess at the structure, which DFT may not use (13 atoms): 11 s on 4 vCPUs (AMD EPYC).", "The learned potential PET-OMat, screening and relaxations of candidate slabs, 3 runs (at most 96 atoms): from 2.6 min (1 face) to 5.1 min (12 faces) on 16 vCPUs (AMD EPYC), summing to 10 min.", "r²SCAN+U relaxation in a fixed cell, 16 runs (spin-polarised): from 46 s (13 atoms, 140 k-points, 6 steps) to 17 min (78 atoms, 21 k-points, cell with vacuum, 8 steps) on 16 vCPUs (AMD EPYC), summing to 99 min.", "r²SCAN+U single point, 18 runs (spin-polarised): from 15 s (13 atoms, 5×5×5 k-mesh) to 27 min (130 atoms, 12 k-points, cell with vacuum) on 16 vCPUs, summing to 70 min.", "r²SCAN+U single point, 5 runs (spin-polarised, cell with vacuum): from 5.8 min to 14 min (both of those: 65 atoms, 70 k-points) on 32 vCPUs (AMD EPYC), summing to 46 min.", "r²SCAN+U single point with band energies (39 atoms, 25 k-points, bands at 38 k-points, spin-polarised, cell with vacuum): 3.5 min on 16 vCPUs (AMD EPYC).", "r²SCAN+U single point with band energies, 2 runs (13 atoms, bands at 1 k-point, spin-polarised): 20 s (45 k-points) and 39 s (100 k-points) on 4 vCPUs (AMD EPYC).", "r²SCAN+U single point with band energies, 2 runs (65 atoms, 70 k-points, bands at 29 k-points, spin-polarised, cell with vacuum): 7.0 to 7.2 min each on 32 vCPUs (AMD EPYC).", "HSE06 single point with band energies (13 atoms, 45 k-points, bands at 3 k-points, spin-polarised): 68 s on 16 vCPUs (AMD EPYC).", "HSE06 single point, 3 runs (spin-polarised, cell with vacuum): from 34 min (26 atoms, 9 k-points) to 2.2 h (39 atoms, 12 k-points) on 16 vCPUs (AMD EPYC), summing to 4.6 h.", "r²SCAN+U single point, unfinished (130 atoms, 35 k-points, spin-polarised, cell with vacuum): 18 min on 32 vCPUs (AMD EPYC).", "r²SCAN+U single point, with its SCF unconverged, 2 runs (130 atoms, 12 k-points, spin-polarised, cell with vacuum): 72 min to 2.4 h each on 32 vCPUs (AMD EPYC).", "r²SCAN+U single point, out of memory (130 atoms, 12 k-points, spin-polarised, cell with vacuum): 20 s on 32 vCPUs (AMD EPYC).", "Together these used 281 vCPU-hours.", "These runs were for 6 cuts of its faces together."]}}